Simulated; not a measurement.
{"formula": "HgZnO2", "space_group": "I-42d", "property": "orbital make-up of the electronic states", "method": {"name": "r²SCAN, with Löwdin's projections of the states", "program": "our DFT code", "known_error": "In our tests on 61 crystals, our DFT code and VASP agreed within 0.05 eV on a centre and 1 point on a share nine times in ten, but another choice of orbitals often changes a share by 10 to 60% of itself, and typically moves a centre by 0.1 eV, or by 0.3 for an early metal's d and 0.7 for a metal's p."}, "notes": ["Our DFT code projects the states on free atoms' orbitals, made orthogonal by Löwdin's method, and our own script averages over energy, so counts and shares are approximate.", "A shell's centre is the mean energy of the middle 80% of its filled states, over all its element's atoms, and its marks are the means around their 10% and 90% points. Its count includes its share of the bonds, so a formally empty shell has one too.", "What a shell has below the lowest energy that is counted, as in the 2s bands of N, O and F, is left out, so its count can be short.", "In our tests against measurement (in arXiv:1505.05245 and arXiv:2007.11150), r²SCAN put the d states of Zn and Cd 1.6 to 3.2 eV too high.", "Energies are from the Fermi level, and states are counted down to −12 eV, or −17 for Hg 5d and Zn 3d. A shell may have gaps between its marks, so its centre is a mean and needn't be a level. Weight in a distant band can pull a mark far out, and the centre too.", "Densities of states are of both spins, and are converged to about 5%, except beside narrow peaks and in dips. Those at the Fermi level are averaged over about 0.1 eV, so beside a steep edge they take in its tail.", "The rest of the states lies in shells that aren't named, such as most elements' outer s, or in no orbital, as between the atoms. Most metals' empty p shells aren't projected on, so their neighbours' counts and shares take in part of that weight.", "These states are calculated without spin–orbit coupling, which would split Hg 5d."], "caution": "The crystal's structure or ground state is in some doubt; see the notes after the results.", "structure": {"cell": {"a": 4.999, "c": 9.194}, "sites": [["Hg", "4a", 0, 0, 0], ["Zn", "4b", 0, 0, 0.5], ["O", "8d", 0.3032, 0.25, 0.125]], "relaxed_in": "r²SCAN", "starting_structure": "a calculated one from the Alexandria database"}, "values": {"filled_shells": {"Hg 5d": {"electrons_per_atom": 9.9, "centre_eV": -5.51, "lower_mark_eV": -6.4, "upper_mark_eV": -3.0}, "Zn 3d": {"electrons_per_atom": 9.9, "centre_eV": -4.63, "lower_mark_eV": -5.9, "upper_mark_eV": -2.3}, "O 2p": {"electrons_per_atom": 5.3, "centre_eV": -2.95, "lower_mark_eV": -6.2, "upper_mark_eV": -0.7}}, "states_at_the_fermi_level_per_eV_per_atom": 0.017, "mean_states_per_eV_per_atom_in_ranges_from_the_fermi_level": {"−1.5 to 0 eV": 0.74, "−0.3 to 0 eV": 0.19, "0 to 0.3 eV": 0.009, "0 to 1.5 eV": 0.037}, "shares_at_the_fermi_level_percent": {"O 2p": 74, "Zn 3d": 13, "Hg 5d": 10, "the rest": 4}, "states_at_the_fermi_level_per_eV_per_atom_of_its_element": {"Hg 5d": 0.007, "Zn 3d": 0.009, "O 2p": 0.025}}, "ground_state": {"method": "r²SCAN", "program": "our DFT code", "energy_above_hull_meV_per_atom": 97, "magnetic_order": "none"}, "notes_on_the_results": {"notes": ["Within 1.5 eV of the Fermi level the density of states, per eV and atom and averaged over about 0.1 eV, is highest (1.14) at −1.10 eV. It stays above half of that from −2.73 to −0.43 eV, which reaches beyond those 1.5 eV. Within 1.5 eV of the Fermi level it is lowest (0.009) at +0.10 eV.", "The remaining notes are on the crystal's structure and ground state.", "Another structure of this formula, one built by analogy with a form of HgCdO₂, in space group R-3m, lies 39 meV per atom below the crystal.", "The ground state's bands, in r²SCAN, touch or overlap only slightly, and that functional can close a real gap."]}, "run_times": {"this_property": ["Our DFT code, r²SCAN single point with density of states (8 atoms, 8×8×8 k-mesh, 15×15×15 k-mesh for the density of states): 18 s on 16 vCPUs (AMD EPYC)."]}}